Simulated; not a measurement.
{"formula": "Ti2CoNi", "space_group": "Amm2", "property": "magnetocrystalline anisotropy and orbital moments", "method": {"name": "r²SCAN with spin–orbit coupling, in the projected form, by second variation, summed by tetrahedra", "program": "dft", "known_error": "On 20 ferromagnetic metals in our tests, given their measured structures and orders, it had the measured easy direction for 16 and the anisotropy constant within a factor of two for 10, but another order can reverse its sign. r²SCAN has no unique form for spins that can tilt. On 60 random magnets with small cells, in the DFT code but with smearing, older PAW data and coarser k-meshes, the spin–orbit part in its multicollinear form, which we trust less, differed from the projected form's by a median of 21%, and had the other sign for 6. In the projected form, second variation came within 10% of self-consistent runs for 56 of the 58 of those that had both."}, "notes": ["The anisotropy is for 0 K, and includes the dipolar energy. We haven't tested the orbital moments against measurements.", "An element's sites are numbered as they come in the structure.", "The remaining notes are on the crystal's structure and ground state.", "r²SCAN puts the magnetic metals Cr, Fe and Co too low in energy beside many of their compounds, so one that has been made can seem unstable, most of all where that element is among its competing phases."], "caution": "Some of these results are doubtful; see the notes after them.", "structure": {"cell": {"a": 4.011, "b": 2.886, "c": 9.204}, "sites": [["Ti", "2a", 0, 0, 0], ["Ti", "2b", 0.5, 0, 0.2854], ["Co", "2a", 0, 0, 0.7314], ["Ni", "2b", 0.5, 0, 0.5568]], "relaxed_in": "r²SCAN", "starting_structure": "a guess, made by putting other elements into another crystal's structure, and relaxing or resizing it with learned potentials"}, "values": {"anisotropy_constant_MJ_per_m3": 0.004, "anisotropy_energy_meV_per_magnetic_atom": 0.0013, "easy_axis": "b", "hard_axis": "a", "direction_is_clear_of_the_k_point_error": false, "orbital_moments_μB": {"spins along b": {"Co": 0.018}, "spins along c": {"Co": 0.025}}}, "ground_state": {"method": "r²SCAN", "program": "dft", "energy_above_hull_meV_per_atom": 85, "magnetic_order": "antiferromagnetic"}, "notes_on_the_results": {"notes": ["In the calculated order, spins are parallel out to 2.89 Å, and opposed in all of the Co–Co pairs at 4.01 Å and in all at 4.82 Å. The real crystal's pattern can be another.", "Spin–orbit coupling is added to the collinear state by second variation. In r²SCAN the spin moments within atomic spheres are Ti1 ±0.08, Co ±0.61 μB.", "The easiest direction comes out as b. Spins along c cost 0.0013 meV per magnetic atom more, and along a, the hardest, 0.0362. The barrier between the first two is K = 0.0040 MJ/m³, to within about 0.0022 from the k-points and how they are summed. K is too near its error, so which direction is easier isn't settled.", "In meV per magnetic atom, the energy along c less that along b is made of −0.0013 from spin–orbit coupling in second variation with smearing, +0.0003 from removing the smearing and +0.0023 from the dipolar fields between the atoms (without a sample's shape). Half the change in each element's spin–orbit energy is Ti −0.0011, Co −0.0039, Ni +0.0036. That splits what two elements cause together equally between them, and would add up to the first part if second order were exact.", "Orbital moments are means over a site's atoms, projected on orthogonalised (Löwdin) atomic orbitals, in second variation, and positive where parallel to the atom's spin.", "The elements' parts nearly cancel, so second variation may be far off a self-consistent result.", "The dipolar part is summed over the spin density of the run without spin–orbit coupling. It leaves out each atom's field on itself, taking an atom to be all the points that lie nearest to it. With touching spheres as the atoms, it would be +0.0022 meV per magnetic atom, in place of +0.0023.", "In its projected form, r²SCAN sees the spin density only along the direction that is being tested, so a tilt of the spins away from that direction has no exchange field.", "The finest k-mesh has 3,000 points. The directions' energies are summed on it by tetrahedra, which have no smearing but converge more slowly with the k-mesh. The density, the spin and orbital moments and the elements' shares have a Gaussian smearing of 0.1 eV. The PAW data and the cutoff, of 561 eV, are the defaults of the DFT code.", "The remaining notes are on the crystal's structure and ground state.", "Another structure of this formula, one from the Materials Project in space group P4/mmm, lies 46 meV per atom below the crystal.", "DFT often gives a metal weak moments that the real one lacks, so this one's may not be real."]}, "run_times": {"this_property": ["r²SCAN single point (8 atoms, 375 k-points, spin-polarised): 73 s on 4 vCPUs (Intel Xeon).", "NumPy and SciPy, dipolar sum over the spin density: 5 s on 4 vCPUs (Intel Xeon).", "r²SCAN single point with force-theorem magnetic anisotropy, continued from the converged state (8 atoms, 375 k-points, 3,000-point k-mesh for the non-self-consistent bands, spin-polarised): 11 min on 4 vCPUs (Intel Xeon).", "Together these used 50 vCPU-minutes."]}}